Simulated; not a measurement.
{"formula": "TlCuF5", "space_group": "C2/c", "property": "magnetic ground state among collinear orders", "method": {"name": "r²SCAN+U (U = 3 eV on Cu)", "program": "dft", "known_error": "It can choose the wrong order, or give one to a crystal that really has none, and on three antiferromagnets of divalent Cu in our tests, r²SCAN with a U made the strongest coupling 1.3 to 1.9 times the measured one. Its competing phases and elements may have used any of our builds. Put on one zero, their energies agreed within 0.13 meV per atom in nine of ten, but about one magnetic run in fifty ended in another state."}, "notes": ["The moments are spins alone, and a site's is that within a sphere whose radius is about 0.4 of its atom's shortest bond.", "A label such as F2 counts that element's sites, in the structure's order.", "The values with spin–orbit coupling rest on a further run, with no atom moved and the spins started along c. All the others leave it out.", "In our tests on five chlorides and bromides, the gap in r²SCAN with a U was up to 1.5 eV too narrow. We have tested no fluoride, whose gap may be several eV too narrow.", "Where Cu is beyond divalent, the gap and the moments can be false: r²SCAN with a U gave both to LaCuO₃, whose films are paramagnetic metals (Wang et al., arXiv:2504.07369, 2025)."], "caution": "Some of these results are doubtful; see the notes after them.", "values": {"magnetic_order": "antiferromagnetic", "kind_of_order_is_decided_in_this_method": true, "net_moment_μB_per_formula_unit": 0.0, "site_moments_μB": {"Cu": [0.81, -0.81], "F2": [0.04, -0.04]}, "with_spin_orbit": {"sizes_of_spin_moments_μB": {"Cu": 0.81}}, "without_it_on_the_same_k_points": {"sizes_of_spin_moments_μB": {"Cu": 0.81}}, "list_of_orders": [{"order": "the ground state's order (spins opposed in all of the Cu–Cu pairs at 3.80 Å and half at 5.57 Å)", "energy_meV_per_magnetic_atom": -14.0}, {"order": "spins opposed in all of the Cu–Cu pairs at 3.80 Å and none at 5.57 Å", "energy_meV_per_magnetic_atom": -13.4}, {"order": "spins opposed in all of the Cu–Cu pairs at 3.80 Å and all at 5.57 Å", "energy_meV_per_magnetic_atom": -13.4}, {"order": "spins opposed in half of the Cu–Cu pairs at 3.80 Å and none at 5.57 Å", "energy_meV_per_magnetic_atom": -6.7}, {"order": "parallel spins", "energy_meV_per_magnetic_atom": 0}]}, "structure": {"cell": {"a": 9.139, "b": 6.409, "c": 7.563, "beta": 114.07}, "sites": [["Tl", "4e", 0, 0.4461, 0.25], ["Cu", "4a", 0, 0, 0], ["F", "4e", 0, 0.0746, 0.25], ["F", "8f", 0.0156, 0.2941, 0.9705], ["F", "8f", 0.2575, 0.0458, 0.6342]], "relaxed_in": "r²SCAN+U (U = 3 eV on Cu)", "starting_structure": "a calculated one from the Alexandria database"}, "ground_state": {"method": "r²SCAN+U", "program": "dft", "energy_above_hull_meV_per_atom": 37}, "notes_on_the_results": {"notes": ["By their coarse meshes of k-points, the list's energies can be several meV off.", "Spins are opposed in all of the Cu–Cu pairs at 3.78 Å. The spins form alternating (1 1 −2) layers, 3.3 Å apart. The pairs that F bridges at over 140° are Cu–F–Cu at 3.78 Å (152°), all opposed.", "This is the lowest state found from nine collinear starts. The list's distances and energies, per Cu, are from rougher runs with fewer k-points, on the structure relaxed from parallel spins. With the two compared states relaxed and with the full k-points, this state lies 15.4 meV per Cu below parallel spins. The list leaves out further states, from −6.3 up.", "The electrons with a U may settle in several states, and this is the lowest that a search found in this cell."]}}